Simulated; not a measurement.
{"formula": "InAl3P4", "space_group": "P-43m", "property": "a dopant's or impurity's charge states, levels and formation energy", "of": {"defect": "Na on Al's site"}, "series": ["Guests on Al's site in InAl3P4 (P-43m)", "Na on Al's site in different crystals"], "results": {"r²SCAN": {"method": {"name": "r²SCAN supercell at one k-point, searched from several starting structures in PBEsol, corrected for its size, and set against HSE06's band edges, with the energies of the states that are stable or nearly so from a larger supercell of 96 atoms", "program": "VASP 6.6.1 for the supercells and the alignment of the band edges, and our DFT code for the host's permittivities, gap in HSE06 and competing phases, with our own scripts for the search, the relaxations and the size correction", "known_error": "As it's run here, against 16 measured levels of s and p elements on a site (12 in Si or Ge), this method was 0.09 eV off on average, or 7% of the gap (34% at worst), where guessing mid-gap is 31% off. That passed our mark. It gave no value for 2 more. The tests of the method as it's run here weren't blind: the calculation, and our rules for which values count, were refined after results on those cases had been seen, though nothing was fitted to them. Localised holes have come out as much as 0.8 eV too deep, which for Zn in Ga₂O₃ was 108% of the measured depth. Formation energies were checked only for 8 interstitial 3d metals in Si, and were 0.43 eV (16%) from measured ones on average, and mostly too low.", "formation_energies": "They are VASP's, all raised by 0.01 eV, which is our DFT code's difference from it on single points at a charge of −2, each with its own elements. That is because VASP's PAW files here are lighter."}, "values": {"host_band_gap_in_HSE06_eV": 2.4, "stable_charges": [1, 0, -1, -2], "transition_levels": [{"charges": "+1/0", "above_valence_band_eV": 0.26, "below_conduction_band_eV": 2.14}, {"charges": "0/-1", "above_valence_band_eV": null, "below_conduction_band_eV": null}, {"charges": "-1/-2", "rests_on": "the carrier's orbital in the distorted cell without it, which avoids self-interaction", "above_valence_band_eV": 1.18, "below_conduction_band_eV": 1.22, "kind": "hole localised at the defect"}], "formation_energy_with_fermi_level_at_valence_band_top_eV": {"+4": 2.8, "+3": 3.09, "+2": 3.16, "+1": 2.77, "0": 3.03, "-1": 3.73, "-2": 4.91}, "formation_energy_with_fermi_level_in_mid_gap_eV": 2.51, "growth_for_these_energies": {"favours_the_defect": "most", "chemical_potentials_from_elements_at_0_K_eV": {"Na": -0.77, "Al": -1.24}, "in_equilibrium_with": ["the phases into which the crystal would decompose, in its place", "solid NaP from the Materials Project", "solid AlP from the Materials Project"]}, "unpaired_electrons": {"+1": 3, "0": 2, "-1": 1, "-2": 0}, "capture_of_a_carrier": {"charge_before": -1, "captures": "electron", "zero_phonon_line_eV": 1.22, "relaxation_energy_eV": 0.27, "mean_phonon_energy_meV": 34, "huang_rhys_factor": 8.0, "classical_barrier_to_nonradiative_capture_eV": 0.83, "emission_peak_if_radiative_eV": 0.95, "emission_width_at_300_K_eV": 0.3}}, "bader_charges": {"method": "Bader's partition of r²SCAN's density in our DFT code, on VASP's structures and spins, in units of e. They are usually much smaller than formal charges.", "by_the_cell's_charge": {"+1": {"guest": 0.8, "atom_that_it_replaces": 2.2, "nearest_neighbours": [{"element": "P", "count": 4, "mean_charge": -1.49, "in_the_perfect_crystal": -1.89}]}, "0": {"guest": 0.79, "atom_that_it_replaces": 2.2, "nearest_neighbours": [{"element": "P", "count": 4, "mean_charge": -1.6, "in_the_perfect_crystal": -1.89}]}, "−2": {"guest": 0.79, "atom_that_it_replaces": 2.2, "nearest_neighbours": [{"element": "P", "count": 4, "mean_charge": -1.82, "in_the_perfect_crystal": -1.89}]}}}, "second_code": {"method": "Our DFT code repeated the stable states in r²SCAN as single points on VASP's structures and spins, with its own PAW files and its own energies of the elements. It then searched each for a lower electronic state, with the spin free and the atoms held. The structures, the band edges, any change in a larger supercell and any hydrogen-like estimate are taken from the first calculation, so those aren't checked. For a localised carrier only the closed shell at its structure was repeated, since its energy is taken from that.", "levels_above_valence_band": {"(+1/0)": {"VASP_eV": 0.26, "dft_eV": 0.24, "difference_as_percent_of_the_gap": -0.5}, "(−1/−2)": {"VASP_eV": 1.18, "dft_eV": 1.17, "difference_as_percent_of_the_gap": -0.5}}, "formation_energy_from_the_elements_in_mid_gap": {"VASP_eV": 2.97, "dft_eV": 2.98, "difference_as_percent": 0.4}, "search_by_charge": {"+1": "It found no state more than 0.05 eV lower.", "0": "It found no state more than 0.05 eV lower.", "−2": "It found no state more than 0.05 eV lower."}}}, "HSE06": {"method": {"name": "HSE06 supercell at one k-point, with the atoms relaxed from where r²SCAN left them after a search in PBEsol, and corrected for its size, with r²SCAN's changes of energy in a larger supercell of 96 atoms", "program": "Our DFT code, after the semilocal runs in VASP 6.6.1, with our own scripts for the search, the relaxations and the size correction", "known_error": "As it's run here, against 18 measured levels of s and p elements on a site (13 in Si or Ge), this method was 0.08 eV off on average, or 9% of the gap (36% at worst), and mostly too high, where guessing mid-gap is 32% off. That passed our mark. The tests of the method as it's run here weren't blind: the calculation, and our rules for which values count, were refined after results on those cases had been seen, though nothing was fitted to them. It usually binds a localised hole less deeply than the study in r²SCAN does."}, "values": {"host_band_gap_eV": 2.4, "stable_charges": [4, 1, 0, -1, -2], "transition_levels": [{"charges": "+4/+1", "above_valence_band_eV": 0.09, "below_conduction_band_eV": 2.31}, {"charges": "+1/0", "above_valence_band_eV": 0.14, "below_conduction_band_eV": 2.26}, {"charges": "0/-1", "above_valence_band_eV": 0.66, "below_conduction_band_eV": 1.74}, {"charges": "-1/-2", "above_valence_band_eV": 1.02, "below_conduction_band_eV": 1.38}], "capture_of_a_carrier": {"charge_before": -1, "captures": "electron", "zero_phonon_line_eV": 1.38, "relaxation_energy_eV": 0.32, "mean_phonon_energy_meV": 33, "huang_rhys_factor": 9.6, "classical_barrier_to_nonradiative_capture_eV": 0.87, "emission_peak_if_radiative_eV": 1.06, "emission_width_at_300_K_eV": 0.32}}}, "DD-RSH-CAM": {"method": {"name": "DD-RSH-CAM supercell at one k-point, with the atoms relaxed from where r²SCAN left them after a search in PBEsol, and corrected for its size, with r²SCAN's changes of energy in a larger supercell of 96 atoms", "program": "Our DFT code, after the semilocal runs in VASP 6.6.1, with our own scripts for the search, the relaxations and the size correction", "known_error": "As it's run here, against 16 measured levels of s and p elements on a site (13 in Si or Ge), this method was 0.10 eV off on average, or 10% of the gap (42% at worst), and mostly too high, where guessing mid-gap is 31% off. That passed our mark. It gave no value for 2 more. The tests of the method as it's run here weren't blind: the calculation, and our rules for which values count, were refined after results on those cases had been seen, though nothing was fitted to them. Localised holes have come out over 1 eV too deep, which for Li in MgO is over 150% of the measured depth."}, "values": {"host_band_gap_eV": 2.55, "stable_charges": [4, 1, 0, -1, -2], "transition_levels": [{"charges": "+4/+1", "above_valence_band_eV": 0.19, "below_conduction_band_eV": 2.36}, {"charges": "+1/0", "above_valence_band_eV": 0.23, "below_conduction_band_eV": 2.31}, {"charges": "0/-1", "above_valence_band_eV": 0.78, "below_conduction_band_eV": 1.77}, {"charges": "-1/-2", "above_valence_band_eV": 1.13, "below_conduction_band_eV": 1.42}], "capture_of_a_carrier": {"charge_before": -1, "captures": "electron", "zero_phonon_line_eV": 1.42, "relaxation_energy_eV": 0.31, "mean_phonon_energy_meV": 33, "huang_rhys_factor": 9.3, "classical_barrier_to_nonradiative_capture_eV": 0.99, "emission_peak_if_radiative_eV": 1.11, "emission_width_at_300_K_eV": 0.32}}}}, "agreement": "The functionals r²SCAN, HSE06 and DD-RSH-CAM agree that this defect can turn positive (a donor level) or negative (an acceptor level), but not on its charges: in r²SCAN it is stable at a charge of +1, 0, −1 and −2; in HSE06 and DD-RSH-CAM at +4, +1, 0, −1 and −2. A level counts here however deep it is, and needn't dope the crystal. Of the levels that can be compared, (−1/−2) differs most: r²SCAN, HSE06 and DD-RSH-CAM put it 49%, 42% and 44% of the way up their gaps, and differ by 7% of the gap. Levels that aren't settled in r²SCAN are left out of this comparison, and may differ more. These results aren't independent: the hybrids start from r²SCAN's structures and spins, or from each other's, and try no other charge, and r²SCAN takes HSE06's band edges.", "formation_energy_from_the_elements_in_mid_gap": {"about": "The guest comes from its element at 0 K, and any atom that it replaces returns to its own, so no compound limits their chemical potentials. The Fermi level is in the middle of HSE06's gap, and each method has its own lowest charge there. The elements have r²SCAN's structures and magnetic orders in each method, but for weak moments and moves worth under 0.05 eV, and any change that r²SCAN found in a larger supercell is added in each. Unless it's noted otherwise, the r²SCAN and rev-vdW-DF2 values are VASP's, shifted by our DFT code's difference from it on single points in r²SCAN. The HSE06 value comes from the same code and supercells as its levels, with no dispersion forces. The rev-vdW-DF2 value comes from single points in VASP on r²SCAN's structures and spins, at each charge within 0.5 eV of the lowest in r²SCAN. HSE06's and rev-vdW-DF2's formation energies haven't been checked against measurements.", "r²SCAN": {"program": "VASP, shifted towards our DFT code", "charge": -2, "energy_eV": 2.98}, "HSE06": {"program": "our DFT code", "charge": -2, "energy_eV": 3.12, "by_charge_with_fermi_level_at_valence_band_top_eV": {"+4": 3.42, "+1": 3.7, "0": 3.83, "−1": 4.49, "−2": 5.52}}, "rev-vdW-DF2": {"program": "VASP, shifted towards our DFT code", "charge": -2, "energy_eV": 2.96}, "agreement": {"on_the_sign": "they agree", "spread_eV": 0.16, "spread_as_percent_of_the_mean_size": 5}}, "explaining_quantities": {"about": "These are for the first supercell, and the charges that came out stable, except those whose energy is only an estimate. Each functional relaxes from the last one's structure, and stops once it's predicted to gain under 8 meV more (16 in r²SCAN, after its first step), so distances may be a few hundredths of an Å off its own minimum, or still the last one's. One k-point can split bonds that should be equal, by as much as 6% for a soft centre in a narrow gap, and so a splitting of that size doesn't show a real distortion. A guest's move off its site may be false too. Orbitals are Kohn–Sham ones at the supercell's one k-point, which misses the band edges, and count from that functional's own valence-band top with no correction for the cell's charge, so they aren't transition levels. The nearest atoms needn't all be bonded.", "host_band_edges_on_r²SCAN's_structure_with_the_mean_potentials_aligned": {"r²SCAN": {"valence_band_top_eV": 0.0, "conduction_band_bottom_eV": 2.06}, "HSE06": {"valence_band_top_eV": -0.28, "conduction_band_bottom_eV": 2.12}}, "host_static_permittivity_in_r²SCAN_principal_values": [10.2, 10.2, 10.2], "r²SCAN": {"moments_and_shares": "within VASP's atomic spheres", "nearest_atoms_of_the_replaced_atom_Å": {"P": [2.38, 2.38, 2.38, 2.38]}, "by_charge": {"+1": {"nearest_atoms_Å": {"P": [2.72, 2.72, 2.73, 2.73]}, "guest_off_its_site_Å": 0.23, "largest_move_of_a_host_atom_Å": 0.49, "the_cell's_moment_μB": 3, "moment_on_the_guest_μB": 0.02, "highest_filled_orbital": {"eV": -0.34, "percent_on_the_guest": 1}, "lowest_empty_orbital": {"eV": 0.18, "percent_on_the_guest": 3}}, "0": {"no_atom_moved_in_this_functional": true, "nearest_atoms_Å": {"P": [2.66, 2.66, 2.67, 2.67]}, "guest_off_its_site_Å": 0.02, "largest_move_of_a_host_atom_Å": 0.32, "the_cell's_moment_μB": 2, "moment_on_the_guest_μB": 0.01, "highest_filled_orbital": {"eV": 0.0, "percent_on_the_guest": 2}, "lowest_empty_orbital": {"eV": 0.35, "percent_on_the_guest": 2}}, "-1": {"nearest_atoms_Å": {"P": [2.62, 2.62, 2.64, 2.69]}, "guest_off_its_site_Å": 0.17, "largest_move_of_a_host_atom_Å": 0.48, "percent_of_the_trapped_carrier_on_the_guest": 2}, "-2": {"nearest_atoms_Å": {"P": [2.61, 2.61, 2.61, 2.61]}, "guest_off_its_site_Å": 0.03, "largest_move_of_a_host_atom_Å": 0.25, "the_cell's_moment_μB": 0, "highest_filled_orbital": {"eV": 0.36, "percent_on_the_guest": 2}, "lowest_empty_orbital": {"eV": 2.55, "percent_on_the_guest": 0}}}}, "HSE06": {"moments_and_shares": "Hirshfeld's and Voronoi's, in our DFT code", "nearest_atoms_of_the_replaced_atom_Å": {"P": [2.38, 2.38, 2.38, 2.39]}, "by_charge": {"+4": {"nearest_atoms_Å": {"Al": [2.59, 2.59], "In": [2.62], "P": [2.64, 2.71, 2.74, 2.74, 2.74, 2.78, 2.8]}, "guest_off_its_site_Å": 2.51, "largest_move_of_a_host_atom_Å": 2.26, "the_cell's_moment_μB": 0, "highest_filled_orbital": {"eV": -0.56, "percent_on_the_guest": 1}, "lowest_empty_orbital": {"eV": 1.85, "percent_on_the_guest": 0}}, "+1": {"nearest_atoms_Å": {"P": [2.73, 2.73, 2.74, 2.74]}, "guest_off_its_site_Å": 0.22, "largest_move_of_a_host_atom_Å": 0.49, "the_cell's_moment_μB": 3, "moment_on_the_guest_μB": 0.12, "highest_filled_orbital": {"eV": -0.36, "percent_on_the_guest": 8}, "lowest_empty_orbital": {"eV": 0.56, "percent_on_the_guest": 8}}, "0": {"nearest_atoms_Å": {"P": [2.65, 2.65, 2.73, 2.73]}, "guest_off_its_site_Å": 0.21, "largest_move_of_a_host_atom_Å": 0.46, "the_cell's_moment_μB": 2, "moment_on_the_guest_μB": 0.08, "highest_filled_orbital": {"eV": -0.01, "percent_on_the_guest": 6}, "lowest_empty_orbital": {"eV": 0.89, "percent_on_the_guest": 7}}, "-1": {"nearest_atoms_Å": {"P": [2.62, 2.62, 2.64, 2.71]}, "guest_off_its_site_Å": 0.19, "largest_move_of_a_host_atom_Å": 0.51, "the_cell's_moment_μB": 1, "moment_on_the_guest_μB": 0.04, "highest_filled_orbital": {"eV": 0.19, "percent_on_the_guest": 5}, "lowest_empty_orbital": {"eV": 0.91, "percent_on_the_guest": 7}}, "-2": {"nearest_atoms_Å": {"P": [2.61, 2.61, 2.61, 2.61]}, "guest_off_its_site_Å": 0.03, "largest_move_of_a_host_atom_Å": 0.25, "the_cell's_moment_μB": 0, "highest_filled_orbital": {"eV": 0.29, "percent_on_the_guest": 5}, "lowest_empty_orbital": {"eV": 2.92, "percent_on_the_guest": 1}}}}, "DD-RSH-CAM": {"moments_and_shares": "Hirshfeld's and Voronoi's, in our DFT code", "nearest_atoms_of_the_replaced_atom_Å": {"P": [2.38, 2.38, 2.38, 2.38]}, "by_charge": {"+4": {"nearest_atoms_Å": {"Al": [2.58, 2.59], "In": [2.62], "P": [2.64, 2.71, 2.73, 2.74, 2.74, 2.77, 2.79]}, "guest_off_its_site_Å": 2.5, "largest_move_of_a_host_atom_Å": 2.26, "the_cell's_moment_μB": 0, "highest_filled_orbital": {"eV": -0.56, "percent_on_the_guest": 1}, "lowest_empty_orbital": {"eV": 2.0, "percent_on_the_guest": 0}}, "+1": {"nearest_atoms_Å": {"P": [2.72, 2.73, 2.73, 2.74]}, "guest_off_its_site_Å": 0.22, "largest_move_of_a_host_atom_Å": 0.49, "the_cell's_moment_μB": 3, "moment_on_the_guest_μB": 0.12, "highest_filled_orbital": {"eV": -0.36, "percent_on_the_guest": 7}, "lowest_empty_orbital": {"eV": 0.75, "percent_on_the_guest": 8}}, "0": {"nearest_atoms_Å": {"P": [2.65, 2.65, 2.73, 2.74]}, "guest_off_its_site_Å": 0.31, "largest_move_of_a_host_atom_Å": 0.52, "the_cell's_moment_μB": 2, "moment_on_the_guest_μB": 0.08, "highest_filled_orbital": {"eV": -0.09, "percent_on_the_guest": 5}, "lowest_empty_orbital": {"eV": 1.14, "percent_on_the_guest": 7}}, "-1": {"nearest_atoms_Å": {"P": [2.61, 2.61, 2.64, 2.71]}, "guest_off_its_site_Å": 0.19, "largest_move_of_a_host_atom_Å": 0.51, "the_cell's_moment_μB": 1, "moment_on_the_guest_μB": 0.04, "highest_filled_orbital": {"eV": 0.2, "percent_on_the_guest": 5}, "lowest_empty_orbital": {"eV": 1.1, "percent_on_the_guest": 7}}, "-2": {"nearest_atoms_Å": {"P": [2.6, 2.6, 2.6, 2.6]}, "guest_off_its_site_Å": 0.03, "largest_move_of_a_host_atom_Å": 0.24, "the_cell's_moment_μB": 0, "highest_filled_orbital": {"eV": 0.29, "percent_on_the_guest": 5}, "lowest_empty_orbital": {"eV": 3.08, "percent_on_the_guest": 1}}}}}, "structure": {"host": {"relaxed_in": "r²SCAN", "relaxed_by": "our DFT code", "cell": {"a": 5.579}, "sites": [["In", "1a", 0, 0, 0], ["Al", "3c", 0, 0.5, 0.5], ["P", "4e", 0.261, 0.261, 0.261]], "starting_structure": "an ordered model of a disordered alloy, made by putting other elements into a structure from the Materials Project or the Crystallography Open Database and relaxing it with the learned potential PET-OMat"}, "defect_in_r²SCAN": {"supercell_vectors_Å": [[-5.579, -5.579, 5.579], [-5.579, 5.579, 5.579], [-5.579, 0.0, -11.159]], "the_16_nearest_atoms_from_the_guest_by_charge_Å": {"+1": [["P", -1.54, 1.56, -1.61], ["P", 1.87, 1.41, 1.4], ["P", -1.53, -1.63, 1.56], ["P", 1.82, -1.44, -1.43], ["Al", -2.67, 0.0, 2.82], ["In", 0.22, 2.76, 2.73], ["Al", -2.67, 2.85, 0.0], ["Al", -2.67, -2.89, -0.06], ["Al", -2.66, -0.06, -2.9], ["In", 0.21, -2.79, -2.8], ["In", 0.32, -2.84, 2.76], ["In", 0.25, 2.79, -2.85], ["Al", 3.08, -0.04, 2.77], ["Al", 3.07, 2.8, -0.05], ["Al", 3.06, -0.02, -2.83], ["Al", 3.08, -2.84, -0.04]], "0": [["P", 1.69, -1.46, -1.43], ["P", -1.68, -1.47, 1.44], ["P", -1.71, 1.44, -1.45], ["P", 1.72, 1.44, 1.44], ["In", 0.03, 2.74, 2.75], ["In", -0.01, 2.74, -2.76], ["In", 0.0, -2.77, -2.74], ["In", 0.02, -2.77, 2.74], ["Al", -2.87, -0.02, 2.82], ["Al", -2.87, 2.83, 0.03], ["Al", -2.87, -0.04, -2.82], ["Al", 2.88, -0.02, -2.81], ["Al", 2.89, -0.04, 2.82], ["Al", 2.88, 2.83, -0.03], ["Al", -2.87, -2.86, 0.01], ["Al", 2.89, -2.86, -0.01]], "-1": [["P", -1.68, 1.53, -1.3], ["P", -1.66, -1.33, 1.53], ["P", 1.57, 1.49, 1.51], ["P", 1.69, -1.5, -1.46], ["In", -0.13, -2.73, -2.69], ["In", -0.12, 2.89, -2.64], ["Al", 2.82, 0.13, -2.72], ["In", -0.1, -2.67, 2.89], ["Al", -2.92, 0.15, -2.67], ["Al", 2.84, -2.78, 0.14], ["Al", -2.93, -2.71, 0.19], ["Al", 2.76, 2.92, 0.14], ["In", -0.02, 2.85, 2.86], ["Al", 2.77, 0.13, 2.94], ["Al", -2.9, 0.04, 2.91], ["Al", -2.89, 2.91, 0.08]], "-2": [["P", -1.63, 1.42, -1.46], ["P", 1.65, 1.42, 1.44], ["P", -1.6, -1.49, 1.42], ["P", 1.61, -1.48, -1.42], ["In", 0.05, 2.75, 2.76], ["In", -0.02, 2.75, -2.77], ["In", -0.02, -2.83, 2.76], ["Al", -2.82, -0.09, 2.78], ["In", 0.04, -2.82, -2.78], ["Al", -2.82, 2.78, -0.04], ["Al", 2.83, -0.09, -2.78], ["Al", 2.84, 2.78, 0.03], ["Al", -2.82, 0.01, -2.81], ["Al", 2.84, 0.0, 2.8], ["Al", -2.83, -2.86, 0.05], ["Al", 2.85, -2.86, -0.06]]}}}, "notes": {"on all the methods": ["Charges from +4 to −2 were calculated, in a supercell of 48 atoms whose images lie 9.7 Å apart. There, at one mean-value k-point, away from Γ, VASP relaxed 81 defect structures with PBEsol, and then, with r²SCAN, the best at each charge that the defect held. A relaxation stops, often at its first step in the second functional, once it is predicted to gain under 4 meV more in the first or 8 meV in the second (16 after its first step), and that gain is counted. One that runs out of steps may have up to 50 meV left. The size correction (after Kumagai and Oba) uses a static permittivity of 10.2. Of the structures in PBEsol, 40 began from random distortions, at charges of +4, +3, +1, 0, −1 and −2, and 17 of these came to no usable end. Where PBEsol left other forms near the best there, the lowest few were relaxed in r²SCAN too. Last, six in PBEsol began from the best structure of a nearby charge. That stage found no clearly lower state that is counted. Since the first supercell's size can decide between close structures, one more of them, at a charge of 0, was relaxed in r²SCAN in a larger one too. No clearly lower state came of that.", "Only the nearest neighbours are listed, so longer bonds may be left out.", "Every value leaves out spin–orbit coupling, which in r²SCAN narrows the host's gap by 0.04 eV (2%).", "The host was relaxed with its symmetry kept. On a coarser k-mesh that both codes took, VASP's gap with the supercell's PAW files differs from our DFT code's in HSE06 by +0.001 eV (+0.1%), and in DD-RSH-CAM by +0.004 eV (+0.1%).", "DD-RSH-CAM's share of exact exchange comes from the electronic permittivity in r²SCAN, and wasn't made self-consistent. Fitted to the screening in the random-phase approximation on r²SCAN's bands, its inverse range is 1.23 Å⁻¹.", "The search can still miss a lower structure. In 91 settled defects of a random sample, twelve further random starting structures at each charge that they held lowered the least energy at some Fermi level by over 0.1 eV in 11, in r²SCAN's first supercell. The median of those falls was 0.4 eV (17% of the gap), and the largest 1.9 eV. Counting unstable charges too, 27 of 424 states fell by over 0.1 eV. This record's values include no such further random structures.", "To scale any error here, 0.1 eV is 4.2% of this crystal's gap in HSE06. The tests and other runs of ours that the methods' notes cite mostly used earlier builds of the programs."], "on r²SCAN": ["Aligned by the mean electrostatic potential, HSE06's valence-band top lies 0.28 eV below r²SCAN's, and its conduction-band bottom 0.06 eV above r²SCAN's, whose gap is 2.06 eV with the supercell's settings. Unless it is said below, a deep level stays put while those edges move, so its depth changes by that edge's shift.", "With r²SCAN, VASP also relaxed the states that are stable or nearly so in a larger supercell, of 96 atoms whose images lie 13.7 Å apart, and corrected them likewise. That changed their energies by +0.06 eV at +4, −0.15 eV at +3, −0.40 eV at +2, −0.06 eV at +1, −0.01 eV at 0, +0.03 eV at −1, +0.02 eV at −1 with the hole trapped and +0.08 eV at −2. The results include those changes, while the structures and the relaxation that follows a capture are the first cell's. Any other charge takes the change of the nearest one that was repeated without a trapped carrier. Counting from the valence-band top, the first cell alone gave (+4/+1) at 0.03 eV; (+1/0) at 0.21 eV; (0/−1) unsettled at 0.66 eV; (−1/−2) at 1.12 eV.", "The level (0/−1) isn't settled, since if the localised hole comes out too deep, it comes out too near the valence band. The crossing (0/−2) doesn't depend on that, and lies 0.94 eV above the valence-band top. At the level (−1/−2) the hole is localised on a single P (one with 2 Al, 1 In and 1 Na neighbours). Its energy is taken from the orbital that it empties, in the distorted cell with that orbital filled, since r²SCAN would spread it out, and moves with the valence-band top from r²SCAN to HSE06.", "At a charge of −2, it has 4 P at 2.61 Å, where Al had 4 P at 2.38 Å. At a charge of 0, with two unpaired electrons and 67% of the atoms' spin on four P, it has 4 P at 2.66 Å, where Al had 4 P at 2.38 Å. At a charge of +1, with three unpaired electrons and 66% of the atoms' spin on four P, it has 4 P at 2.73 Å, where Al had 4 P at 2.38 Å. At a charge of −1 the defect has the localised hole. 54% of its orbital is on one P, with 15% in all on two more P nearby. The first P's 2 bonds to Al, of 2.30 Å, lengthen by 0.05 Å, its bond to In, of 2.47 Å, lengthens by 0.06 Å, and its bond to Na, of 2.61 Å, lengthens by 0.08 Å. The P moves 0.21 Å relative to those neighbours.", "At a charge of +4 it or the atoms near it can rearrange, but the best such structure that was found misses being stable by 0.03 eV where it comes nearest: it has 2 Al at 2.58 Å, 1 In at 2.62 Å and 7 P at 2.63 to 2.81 Å, where Al had 4 P at 2.38 Å, and lies 2.5 Å off the site, and one P atom has moved 2.3 Å towards the defect's site, and two P have formed a bond of 2.31 Å.", "These energies put the crystal 12 meV per atom above its competing phases of other formulas, which is within the functional's error, so it is taken as level with them, which narrows the chemical potentials' range or fixes them.", "At a charge of −1 the defect can capture an electron from the conduction-band bottom, which frees 1.22 eV. The atoms then move, by 2.5 amu^½ Å in mass-weighted distance, and give 0.27 eV to phonons, so the emission peaks at 0.95 eV. Of that relaxation, 0.07 eV is the correction for the cell's size, mostly for the ions' polarisation beyond it. The motion and its forces are only those within the cell. By the forces that set off that motion, the phonons' mean energy is 34 meV, and so the Huang–Rhys factor is 8.0. That makes the band 0.23 eV wide at half its height in the cold, and 0.30 eV at 300 K. The two states' parabolas cross 0.83 eV up, which is the classical barrier to capture without light. Any error in HSE06's gap passes into these energies. Stiff modes rule the phonons' mean energy, so the Huang–Rhys factor is a lower bound. In our tests of an earlier version of this method in GaN, emission peaks were 0.15 to 0.9 eV too low, or 4 to 26% of its gap.", "These numbers aren't settled, and are only for information. Counted from the valence-band top, the runs put the level (0/−1) at 0.70 eV.", "At a charge of +3 and +2, where it isn't stable, the last carriers may be the band's own, which only so small a cell holds near the defect. The size correction reaches 2.0 eV in the first supercell, so the energy at a charge of +4 is less sure. The level (+1/0) lies inside r²SCAN's own valence band, and would leave the gap if it moved with that edge to HSE06's. The charge −1 is stable by only 0.24 eV, which is within this method's error, so it may not be stable at all. HSE06 often makes so wide a gap too narrow, by a few tenths of an eV or, in the widest, by over 2 eV, so levels may lie further from one edge or both than is given, and one just inside the true gap may be missed. The edges' error also passes into the formation energies of charged states, and of those with a shallow or localised carrier.", "The chemical potentials rest on energies at 0 K in r²SCAN, by our DFT code, of the elements, the host and any competing phases, each relaxed within its symmetry and searched for lower magnetic states in small cells. Those phases were picked from lists of known and predicted crystals by earlier calculations and learned potentials' estimates, so one may have been missed. Unmeasured cells that seem to be only the host with a little of the guest weren't counted.", "The formation energy depends only on the difference between the two chemical potentials, and other pairs may give the same."], "on HSE06": ["Our DFT code then relaxed the perfect cell and nine of the defect's structures in HSE06, on the same lattice. The perfect cell's atoms moved by up to 0.01 Å, which gained 0.00 eV, and the defect's structures were given the same moves beforehand. The valence-band top and the gap of 2.40 eV are HSE06's by our DFT code for the crystal's own cell, whose atoms were relaxed likewise, but on a k-mesh and with its symmetry kept. That hardly changed the gap.", "At each structure's end our DFT code searched for a lower electronic state, with the net spin free. The atoms were held in that search, so it can miss a state that is lower only once they have moved. For the states that count it found none more than 0.03 eV lower.", "With r²SCAN, VASP also relaxed the states that are stable or nearly so in a larger supercell, of 96 atoms whose images lie 13.7 Å apart, and corrected them likewise. That changed their energies by +0.06 eV at +4, −0.15 eV at +3, −0.40 eV at +2, −0.06 eV at +1, −0.01 eV at 0, +0.02 eV at −1 and +0.08 eV at −2. HSE06 wasn't run in that cell, and its energies at those charges are given the same changes. Any other charge takes the change of the nearest one that was repeated without a trapped carrier. Where its own hole is spread and not trapped, that state takes the change of the one without it.", "As the Fermi level rises through the gap, the defect's charge goes from +4 to +1, then 0, then −1, then −2. (+4/+1) lies 0.09 eV above the valence-band top and 2.31 eV below the conduction-band bottom. It takes more than one electron at once (negative U), and there the charge +3 lies 0.25 eV higher and +2 lies 0.17 eV higher. (+1/0) lies 0.14 eV above the valence-band top and 2.26 eV below the conduction-band bottom. (0/−1) lies 0.66 eV above the valence-band top and 1.74 eV below the conduction-band bottom. (−1/−2) lies 1.02 eV above the valence-band top and 1.38 eV below the conduction-band bottom.", "Counting from the valence-band top, the study from r²SCAN's energies, in the same gap, has (+1/0) at 0.26 eV; (0/−1) unsettled at 0.70 eV; (−1/−2) at 1.18 eV. That study's energy at a charge of −1 isn't plain r²SCAN's, whose self-interaction tends to spread a carrier. The trapped hole's energy is taken from its orbital, as calculated in the same structure without that carrier.", "At a charge of −2, it has 4 P at 2.61 Å, where Al had 4 P at 2.38 Å. At a charge of −1, with one unpaired electron and 55% of the atoms' spin on one P, it has 4 P at 2.62 to 2.71 Å, where Al had 4 P at 2.38 Å. At a charge of 0, with two unpaired electrons and 54% of the atoms' spin on two P, it has 4 P at 2.65 to 2.73 Å, where Al had 4 P at 2.38 Å. At a charge of +1, with three unpaired electrons and 63% of the atoms' spin on four P, it has 4 P at 2.73 Å, where Al had 4 P at 2.38 Å. At a charge of +4, it has 2 Al at 2.59 Å, 1 In at 2.62 Å and 7 P at 2.64 to 2.80 Å, where Al had 4 P at 2.38 Å, and lies 2.5 Å off the site, and one P atom has moved 2.3 Å towards the defect's site, and two P have formed a bond of 2.31 Å.", "At a charge of +2 it can rearrange, but the best such structure that was found misses being stable by 0.17 eV where it comes nearest: it has 2 Al at 2.61 Å, 7 P at 2.62 to 2.79 Å and 1 In at 2.63 Å, where Al had 4 P at 2.38 Å, and lies 2.6 Å off the site, and one P atom has moved 2.3 Å towards the defect's site, and two P have formed a bond of 2.31 Å.", "The defect's own relaxation in HSE06 gained 0.01 eV at +4, 0.01 eV at +3, 0.03 eV at +2, 0.01 eV at +1, 0.09 eV at 0, 0.01 eV at −1 and 0.01 eV at −2. With self-interaction taken out, the study in r²SCAN traps a hole 1.18 eV from the valence-band top, at a charge of −1. Methods can differ by half an eV or more on such a carrier, even on one structure.", "At a charge of −1 the defect can capture an electron from the conduction-band bottom, which frees 1.38 eV. The atoms then move, by 2.8 amu^½ Å in mass-weighted distance, and give 0.32 eV to phonons, so the emission peaks at 1.06 eV. Of that relaxation, 0.07 eV is the correction for the cell's size, mostly for the ions' polarisation beyond it. The motion and its forces are only those within the cell. By the forces that set off that motion, the phonons' mean energy is 33 meV, and so the Huang–Rhys factor is 9.6. That makes the band 0.24 eV wide at half its height in the cold, and 0.32 eV at 300 K. The two states' parabolas cross 0.87 eV up, which is the classical barrier to capture without light. Any error in HSE06's gap passes into these energies. Stiff modes rule the phonons' mean energy, so the Huang–Rhys factor is a lower bound. This hybrid's light, as it's calculated here, wasn't checked against measurement.", "That near the valence-band top, and at so high a charge, (+4/+1) may not lie in the gap at all, given the error of the correction for the cell's size.", "HSE06 often makes so wide a gap too narrow, by a few tenths of an eV or, in the widest, by over 2 eV, so levels may lie further from one edge or both than is given, and one just inside the true gap may be missed.", "The search can miss holes that are trapped on separate anions, and the hybrid was given a further start for them only where its notes say so, on one choice of atoms. So a state with several holes may lie lower than any here, by some tenths of an eV or more, which would move or add levels on the valence band's side.", "At a charge of +4 it has moved so far that it is really an interstitial beside a vacancy.", "This Na has no valence electron left to give once the defect's charge is −2, so at +4 the further holes are on the host's atoms."], "on DD-RSH-CAM": ["Our DFT code then relaxed the perfect cell and nine of the defect's structures in DD-RSH-CAM, on the same lattice. The perfect cell's atoms hardly moved. The valence-band top and the gap of 2.55 eV are DD-RSH-CAM's by our DFT code for the crystal's own cell, whose atoms were relaxed likewise, but on a k-mesh and with its symmetry kept. That hardly changed the gap. DD-RSH-CAM's share of exact exchange falls from 100% at short range to 13% at long range, which is the inverse of the crystal's electronic permittivity, and is half way between at 0.4 Å.", "At each structure's end our DFT code searched for a lower electronic state, with the net spin free. The atoms were held in that search, so it can miss a state that is lower only once they have moved. For the states that count it found none more than 0.03 eV lower.", "With r²SCAN, VASP also relaxed the states that are stable or nearly so in a larger supercell, of 96 atoms whose images lie 13.7 Å apart, and corrected them likewise. That changed their energies by +0.06 eV at +4, −0.15 eV at +3, −0.40 eV at +2, −0.06 eV at +1, −0.01 eV at 0, +0.02 eV at −1 and +0.08 eV at −2. DD-RSH-CAM wasn't run in that cell, and its energies at those charges are given the same changes. Any other charge takes the change of the nearest one that was repeated without a trapped carrier. Where its own hole is spread and not trapped, that state takes the change of the one without it.", "As the Fermi level rises through the gap, the defect's charge goes from +4 to +1, then 0, then −1, then −2. (+4/+1) lies 0.19 eV above the valence-band top and 2.36 eV below the conduction-band bottom. It takes more than one electron at once (negative U), and there the charge +3 lies 0.20 eV higher and +2 lies 0.10 eV higher. (+1/0) lies 0.23 eV above the valence-band top and 2.31 eV below the conduction-band bottom. (0/−1) lies 0.78 eV above the valence-band top and 1.77 eV below the conduction-band bottom. (−1/−2) lies 1.13 eV above the valence-band top and 1.42 eV below the conduction-band bottom.", "Counting from the valence-band top, the study from r²SCAN's energies, in HSE06's gap of 2.4 eV, has (+1/0) at 0.26 eV; (0/−1) unsettled at 0.70 eV; (−1/−2) at 1.18 eV. That puts (+1/0) 2.14 eV and (−1/−2) 1.22 eV below HSE06's conduction-band bottom. That study's energy at a charge of −1 isn't plain r²SCAN's, whose self-interaction tends to spread a carrier. The trapped hole's energy is taken from its orbital, as calculated in the same structure without that carrier.", "At a charge of −2, it has 4 P at 2.60 Å, where Al had 4 P at 2.38 Å. At a charge of −1, with one unpaired electron and 54% of the atoms' spin on one P, it has 4 P at 2.61 to 2.71 Å, where Al had 4 P at 2.38 Å. At a charge of 0, with two unpaired electrons and 56% of the atoms' spin on two P, it has 4 P at 2.65 to 2.74 Å, where Al had 4 P at 2.38 Å, and lies 0.3 Å off the site. At a charge of +1, with three unpaired electrons and 62% of the atoms' spin on four P, it has 4 P at 2.73 Å, where Al had 4 P at 2.38 Å. At a charge of +4, it has 2 Al at 2.59 Å, 1 In at 2.62 Å and 7 P at 2.64 to 2.79 Å, where Al had 4 P at 2.38 Å, and lies 2.5 Å off the site, and one P atom has moved 2.3 Å towards the defect's site, and two P have formed a bond of 2.30 Å.", "At a charge of +2 it can rearrange, but the best such structure that was found misses being stable by 0.10 eV where it comes nearest: it has 2 Al at 2.61 Å, 7 P at 2.62 to 2.79 Å and 1 In at 2.63 Å, where Al had 4 P at 2.38 Å, and lies 2.6 Å off the site, and one P atom has moved 2.3 Å towards the defect's site, and two P have formed a bond of 2.31 Å.", "The defect's own relaxation in DD-RSH-CAM gained 0.01 eV at +4, 0.01 eV at +3, 0.02 eV at +2, 0.00 eV at +1, 0.08 eV at 0, 0.00 eV at −1 and 0.01 eV at −2. With self-interaction taken out, the study in r²SCAN traps a hole 1.18 eV from the valence-band top, at a charge of −1. Methods can differ by half an eV or more on such a carrier, even on one structure.", "At a charge of −1 the defect can capture an electron from the conduction-band bottom, which frees 1.42 eV. The atoms then move, by 2.8 amu^½ Å in mass-weighted distance, and give 0.31 eV to phonons, so the emission peaks at 1.11 eV. Of that relaxation, 0.06 eV is the correction for the cell's size, mostly for the ions' polarisation beyond it. The motion and its forces are only those within the cell. By the forces that set off that motion, the phonons' mean energy is 33 meV, and so the Huang–Rhys factor is 9.3. That makes the band 0.24 eV wide at half its height in the cold, and 0.32 eV at 300 K. The two states' parabolas cross 0.99 eV up, which is the classical barrier to capture without light. Any error in DD-RSH-CAM's gap passes into these energies. Stiff modes rule the phonons' mean energy, so the Huang–Rhys factor is a lower bound. This hybrid's light, as it's calculated here, wasn't checked against measurement.", "That near the valence-band top, and at so high a charge, (+4/+1) may not lie in the gap at all, given the error of the correction for the cell's size.", "The search can miss holes that are trapped on separate anions, and the hybrid was given a further start for them only where its notes say so, on one choice of atoms. So a state with several holes may lie lower than any here, by some tenths of an eV or more, which would move or add levels on the valence band's side.", "At a charge of +4 it has moved so far that it is really an interstitial beside a vacancy.", "This Na has no valence electron left to give once the defect's charge is −2, so at +4 the further holes are on the host's atoms."]}, "run_times": ["HSE06 single point, with a search for lower states, in our DFT code, 2 runs (48 atoms): 54 s each on 8 vCPUs (AMD EPYC, Intel Xeon).", "HSE06 relaxation, with a search for lower states, in our DFT code, 10 runs (48 atoms): 34 to 1,031 s each on 8 vCPUs (AMD EPYC, Intel Xeon).", "HSE06 band edges of the host in our DFT code, 2 runs (8 atoms): 5 to 9 s each on 16 vCPUs (AMD EPYC).", "HSE06 relaxation of the host's own cell in our DFT code (8 atoms): 13 s on 8 vCPUs (AMD EPYC).", "DD-RSH-CAM single point, with a search for lower states, in our DFT code, 2 runs (48 atoms): 67 to 76 s each on 8 vCPUs (AMD EPYC, Intel Xeon).", "DD-RSH-CAM relaxation, with a search for lower states, in our DFT code, 10 runs (48 atoms): 33 to 1,045 s each on 8 vCPUs (AMD EPYC, Intel Xeon).", "DD-RSH-CAM band edges of the host in our DFT code, 2 runs (8 atoms): 6 to 10 s each on 16 vCPUs (AMD EPYC).", "DD-RSH-CAM relaxation of the host's own cell in our DFT code (8 atoms): 36 s on 8 vCPUs (Intel Xeon).", "HSE06 single point of a reference in our DFT code, 2 runs (1 atoms): 11 to 14 s each on 8 vCPUs (AMD EPYC).", "r²SCAN single point, with a search for lower states, in our DFT code, 5 runs (48 atoms): 19 to 97 s each on 8 vCPUs (AMD EPYC, Intel Xeon).", "r²SCAN single point of a reference in our DFT code, 2 runs (1 atoms): 6 to 7 s each on 8 vCPUs (AMD EPYC, Intel Xeon)."]}